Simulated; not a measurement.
{"material": "amorphous Ge₃₅Se₆₅", "family": "infrared chalcogenide glasses", "design": {"base": "Se", "second": "Ge", "second_percent": 35, "third": null, "third_percent": 0, "fourth": null, "fourth_percent": 0}, "nominal_atomic_percent": {"Ge": 35.0, "Se": 65.0}, "method": "One cell of this glass, which learned potentials quenched from the melt and DFT then relaxed. One cell's values scatter about the glass's. The melts were cooled under a load, which was chosen to bring six trial glasses near their measured densities. So fast a quench leaves more disorder than a real glass has, and the composition may really crystallise or unmix. VASP then calculated the cells in r²SCAN+rVV10 at one k-point, without spin. A cell counts as relaxed if no force is over 0.15 eV/Å. A learned potential proposes how the ions follow a strain or a field, and directions in which it slides are pinned. That can leave one cell's modulus a fifth too high. The moduli are Voigt's averages, an upper bound. Neighbours are counted within 0.4 Å of the sum of their covalent radii but not across four-membered rings, and their means are over the atoms. The mean bond length averages each kind of bond's median. The formation energy is from the elements' crystals and molecules, whose runs had their own cutoff and k-meshes, with no correction. The electrons' responses are plain r²SCAN's. The spectrum is of independent electrons on a finer mesh, with the empty bands raised by HSE06's shift. Tauc's line is fitted where α is 100,000 to 400,000 per cm. The index is at 1550 nm, from that spectrum alone. The index leaves out the defects' absorption, below the Tauc gap or under 0.25 eV in r²SCAN. A nearly gapless cell's index can be a fifth from the others'.", "check_against_measurements": {"summary": "Against measurements on chalcogenide films and glasses, this method's mean error, and its root-mean-square error in a change, were: density 3% low and 4% (32 cases, and 1 with no value); Young's modulus 14% low and 20% (32 cases); index 7% high and 11% (18 cases); dielectric constant κ 4% high and 24% (8 cases, and 2 with no value); Tauc gap 22% low and 29% (27 cases). Over amorphous materials of all sorts, they were 1% high and 2% for 50 bond lengths, and 1% high and 13% for 53 coordination numbers. Between like materials the Tauc gap did no better than predicting no change. There were too few cases to judge dielectric constant κ. No formation energy or thermal conductivity was compared.", "properties": {"density": {"bar": "met", "least_change_taken_as_resolved": "10%"}, "Young's modulus": {"bar": "missed, with an error in a change of 20%, against a bar of 13% and 44% for predicting no change", "least_change_taken_as_resolved": "22%"}, "refractive index": {"bar": "missed, with an error in a change of 11%, against a bar of 3.5% and 22% for predicting no change", "least_change_taken_as_resolved": "13%"}, "mean bond length": {"bar": "missed, with an error in a change of 2.7% among films, against a bar of 2% and 22% for predicting no change", "least_change_taken_as_resolved": "4%"}, "mean coordination number": {"bar": "missed, with an error in a change of 13% (15% among films), against a bar of 10% and 69% for predicting no change", "least_change_taken_as_resolved": "17%"}}, "failed": {"Tauc gap, between like materials": "an error in a change of 29%, against a bar of 9% and 24% for predicting no change"}}, "atoms_in_the_cell": {"Ge": 35, "Se": 65}, "density_g_per_cm3": 4.288, "youngs_modulus_gpa": 16.949, "mean_coordination": 2.68, "mean_bond_length_angstrom": 2.381, "formation_energy_ev_per_atom": -0.198, "static_dielectric_constant": 9.364, "refractive_index": 2.577, "tauc_gap_ev": 1.186, "bulk_modulus_gpa": 13.1, "shear_modulus_gpa": 6.598, "electronic_dielectric_constant": 6.38, "hse06_gap_between_levels_at_gamma_ev": 1.312, "failures": [], "structure_from_the_learned_potential": {"cubic_cell_side_angstrom": 14.388, "positions_angstrom": {"Ge": [[10.848, 11.252, 2.513], [2.676, 7.672, 2.603], [12.771, 14.081, 9.372], [5.076, 0.322, 7.371], [0.009, 10.167, 2.213], [1.989, 13.368, 5.959], [12.304, 5.266, 12.676], [7.766, 1.18, 12.678], [2.242, 9.242, 10.472], [2.849, 12.165, 12.788], [1.013, 2.444, 5.028], [7.952, 7.756, 11.325], [4.437, 6.898, 10.917], [11.033, 2.502, 10.714], [10.973, 2.357, 0.024], [10.348, 5.619, 5.858], [0.611, 0.094, 12.664], [10.351, 12.783, 8.099], [5.064, 2.415, 0.536], [7.786, 8.033, 0.491], [1.416, 5.763, 11.424], [7.444, 7.328, 7.249], [9.594, 7.662, 2.941], [14.263, 5.271, 5.811], [7.929, 0.016, 5.25], [7.877, 11.034, 12.653], [7.231, 11.219, 6.66], [1.448, 11.887, 1.106], [13.313, 8.045, 10.322], [10.332, 8.595, 11.518], [1.43, 9.55, 5.354], [7.536, 14.119, 9.475], [3.19, 0.255, 2.81], [10.512, 14.316, 2.65], [4.132, 5.085, 1.744]], "Se": [[11.038, 4.727, 0.221], [3.111, 0.043, 12.443], [2.169, 7.838, 12.428], [2.766, 0.438, 7.662], [6.775, 5.377, 6.039], [1.15, 14.189, 1.682], [6.047, 9.131, 6.526], [3.635, 11.239, 0.469], [12.273, 1.983, 8.793], [0.143, 4.566, 13.075], [3.598, 12.863, 4.312], [8.661, 4.101, 6.627], [5.139, 0.228, 1.459], [14.378, 6.112, 9.566], [3.256, 9.61, 3.795], [3.078, 5.665, 3.787], [3.145, 2.316, 3.985], [12.221, 1.292, 1.717], [10.824, 5.708, 3.543], [6.868, 9.806, 10.877], [10.252, 10.717, 12.585], [10.12, 9.654, 4.112], [9.088, 1.448, 3.765], [8.711, 1.687, 0.382], [11.226, 8.487, 9.324], [3.612, 11.13, 10.829], [3.408, 8.035, 8.887], [11.013, 4.882, 10.746], [12.266, 5.239, 7.17], [0.056, 10.057, 10.016], [9.133, 0.335, 7.327], [0.471, 7.889, 1.715], [7.228, 7.377, 2.695], [7.297, 6.36, 9.505], [6.89, 13.266, 12.464], [5.738, 2.385, 12.639], [3.297, 4.632, 10.737], [9.394, 12.717, 1.292], [5.841, 1.515, 9.208], [10.761, 13.254, 10.38], [1.33, 3.766, 6.978], [7.603, 12.174, 4.517], [13.89, 3.912, 3.868], [5.935, 1.252, 5.375], [6.241, 4.014, 1.855], [11.649, 12.858, 4.086], [9.197, 10.751, 7.882], [0.488, 11.842, 13.252], [2.968, 3.497, 0.388], [0.054, 0.266, 5.288], [13.852, 10.489, 4.466], [5.716, 12.459, 8.039], [1.858, 11.217, 7.069], [9.635, 7.783, 6.517], [10.148, 8.031, 0.675], [12.448, 7.734, 12.673], [4.197, 7.285, 0.816], [12.584, 12.72, 7.404], [1.278, 7.304, 6.267], [6.976, 10.266, 0.334], [0.52, 13.841, 10.219], [12.047, 1.429, 12.539], [12.467, 10.582, 0.916], [7.139, 6.496, 13.175], [8.649, 2.117, 10.644]]}}, "structure_relaxed_by_dft": {"cubic_cell_side_angstrom": 14.377, "positions_angstrom": {"Ge": [[10.702, 11.314, 2.417], [2.543, 7.691, 2.561], [12.788, 14.066, 9.467], [5.16, 0.134, 7.724], [14.255, 10.208, 2.208], [1.993, 13.376, 6.075], [12.672, 5.215, 12.655], [8.278, 1.357, 13.342], [2.321, 9.3, 10.449], [2.879, 12.195, 12.88], [0.965, 2.437, 5.059], [7.967, 7.537, 11.096], [4.585, 6.939, 10.586], [10.955, 2.355, 10.922], [11.173, 2.762, 0.271], [10.274, 5.597, 5.735], [0.629, 0.201, 12.762], [10.358, 12.867, 8.047], [5.098, 2.356, 0.672], [7.714, 7.987, 0.268], [1.649, 5.707, 11.036], [7.381, 7.248, 7.082], [9.511, 7.642, 2.76], [14.144, 5.302, 5.748], [7.879, 0.021, 5.288], [7.74, 10.867, 12.313], [7.208, 11.204, 6.665], [1.414, 11.893, 1.215], [13.405, 8.051, 10.237], [10.342, 8.398, 11.349], [1.279, 9.595, 5.337], [7.662, 14.054, 10.017], [3.196, 0.25, 2.942], [10.246, 14.365, 2.583], [3.987, 5.023, 1.815]], "Se": [[12.46, 4.744, 0.575], [3.14, 0.097, 12.569], [2.279, 7.712, 12.247], [2.809, 0.355, 7.827], [6.729, 5.37, 5.754], [1.12, 14.182, 1.855], [6.044, 9.097, 6.429], [3.593, 11.223, 0.586], [12.298, 2.003, 9.001], [0.53, 4.421, 12.666], [3.636, 12.881, 4.469], [8.556, 4.067, 6.414], [5.141, 0.172, 1.613], [14.377, 6.105, 9.383], [3.08, 9.662, 3.739], [2.873, 5.708, 3.807], [3.123, 2.319, 4.102], [12.083, 1.327, 1.933], [10.722, 5.689, 3.418], [6.933, 9.567, 10.495], [10.127, 10.514, 12.406], [10.002, 9.643, 3.956], [8.595, 1.4, 3.495], [8.98, 3.433, 0.183], [11.348, 8.445, 9.192], [3.743, 11.106, 10.974], [3.403, 8.235, 8.693], [10.941, 4.759, 11.138], [12.153, 5.153, 7.093], [0.12, 10.104, 10.066], [9.347, 0.438, 7.131], [0.348, 7.937, 1.654], [7.136, 7.424, 2.493], [7.25, 6.124, 9.297], [6.85, 13.015, 12.245], [6.041, 2.387, 12.932], [3.557, 4.66, 10.263], [9.282, 12.746, 1.109], [5.638, 1.124, 9.771], [10.719, 13.243, 10.384], [1.277, 3.877, 6.946], [7.44, 12.196, 4.529], [13.802, 3.86, 3.864], [5.94, 1.253, 5.781], [6.077, 3.981, 2.147], [11.371, 12.908, 4.072], [9.281, 10.798, 7.742], [0.503, 11.926, 13.317], [2.952, 3.364, 0.439], [0.017, 0.287, 5.475], [13.652, 10.471, 4.464], [5.584, 12.178, 8.07], [1.765, 11.189, 7.087], [9.56, 7.767, 6.393], [10.079, 7.96, 0.494], [12.526, 7.714, 12.545], [4.098, 7.211, 0.825], [12.648, 12.663, 7.514], [1.158, 7.364, 6.281], [6.793, 10.14, 14.37], [0.544, 13.841, 10.352], [11.955, 1.395, 12.831], [12.389, 10.74, 0.847], [7.106, 6.363, 12.981], [8.59, 2.062, 10.81]]}}, "run_times": ["melt and quench on a learned NEP in LAMMPS, and an anneal on PET-MAD-S 1.6, 6 runs (100 atoms): 713 to 1,383 s each on 4 vCPUs (AMD EPYC, Intel Xeon).", "r²SCAN+rVV10 relaxation in VASP, 6 runs (100 atoms): 389 to 2,825 s each on 16 vCPUs (AMD EPYC, Intel Xeon).", "r²SCAN response to a field in VASP, 4 runs (100 atoms): 1,396 to 2,297 s each on 16 vCPUs (AMD EPYC).", "r²SCAN+rVV10 force constants in VASP, 4 runs (100 atoms): 418 to 488 s each on 16 vCPUs (AMD EPYC, Intel Xeon).", "r²SCAN+rVV10 elastic constants in VASP, 6 runs (100 atoms): 781 to 1,011 s each on 16 vCPUs (AMD EPYC, Intel Xeon).", "HSE06 levels in VASP, 4 runs (100 atoms): 139 to 210 s each on 16 vCPUs (AMD EPYC, Intel Xeon).", "r²SCAN optical spectrum in VASP, 4 runs (100 atoms): 366 to 671 s each on 16 vCPUs (AMD EPYC, Intel Xeon)."]}